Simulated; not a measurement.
{"formula": "C15H18Cl2O", "space_group": "C2", "property": "orbital make-up of the electronic states", "method": {"name": "r²SCAN+rVV10, with Löwdin's projections of the states", "program": "our DFT code", "known_error": "In our tests on 61 crystals, our DFT code and VASP agreed within 0.05 eV on a centre and 1 point on a share nine times in ten, but another choice of orbitals often changes a share by 10 to 60% of itself, and typically moves a centre by 0.1 eV, or by 0.3 for an early metal's d and 0.7 for a metal's p."}, "notes": ["Our DFT code projects the states on free atoms' orbitals, made orthogonal by Löwdin's method, and our own script averages over energy, so counts and shares are approximate.", "A shell's centre is the mean energy of the middle 80% of its filled states, over all its element's atoms, and its marks are the means around their 10% and 90% points. Its count includes its share of the bonds, so a formally empty shell has one too.", "What a shell has below the lowest energy that is counted, as in the 2s bands of N, O and F, is left out, so its count can be short.", "Energies are from the valence-band top, and states are counted down to −12 eV. A shell may have gaps between its marks, so its centre is a mean and needn't be a level. Weight in a distant band can pull a mark far out, and the centre too.", "The shares of the highest filled and the lowest empty state are means over any states that are degenerate with them. Those within 0.3 eV can differ, since a flatter band nearby can outweigh that state.", "The rest of the states lies in shells that aren't named, such as most elements' outer s, or in no orbital, as between the atoms.", "The remaining notes are on the crystal's structure and ground state.", "In a crystal of molecules, the gap in r²SCAN+rVV10 was typically 35 to 45% narrower than by G₀W₀ in our tests."], "structure": {"cell": {"a": 18.097, "b": 7.14, "c": 10.613, "beta": 91.2}, "sites": [["C", "4c", 0.0236, 0.0022, 0.2053], ["C", "4c", 0.0255, 0.938, 0.3291], ["C", "4c", 0.0419, 0.5, 0.8485], ["C", "4c", 0.0732, 0.9304, 0.1195], ["C", "4c", 0.0773, 0.8041, 0.3666], ["C", "4c", 0.0959, 0.4016, 0.769], ["C", "4c", 0.1246, 0.7957, 0.1572], ["C", "4c", 0.1278, 0.7318, 0.2815], ["C", "4c", 0.1492, 0.3858, 0.3093], ["C", "4c", 0.1619, 0.3308, 0.8032], ["C", "4c", 0.1905, 0.945, 0.6862], ["C", "4c", 0.1819, 0.5838, 0.3256], ["C", "4c", 0.2013, 0.2375, 0.3633], ["C", "4c", 0.2231, 0.7483, 0.6971], ["C", "4c", 0.2443, 0.0885, 0.74], ["H", "4c", 0.0113, 0.4274, 0.153], ["H", "4c", 0.0166, 0.1071, 0.8235], ["H", "4c", -0.0132, 0.9939, 0.396], ["H", "4c", 0.0316, 0.6409, 0.8118], ["H", "4c", 0.0622, 0.5111, 0.9454], ["H", "4c", 0.0723, 0.9791, 0.0227], ["H", "4c", 0.0787, 0.7544, 0.4634], ["H", "4c", 0.0954, 0.3801, 0.3541], ["H", "4c", 0.1381, 0.9541, 0.7357], ["H", "4c", 0.1387, 0.3597, 0.2086], ["H", "4c", 0.1628, 0.7421, 0.0888], ["H", "4c", 0.179, 0.9794, 0.5871], ["H", "4c", 0.1852, 0.6476, 0.6532], ["H", "4c", 0.1776, 0.0981, 0.3496], ["H", "4c", 0.1928, 0.6054, 0.4267], ["H", "4c", 0.2075, 0.2603, 0.4652], ["H", "4c", 0.2284, 0.7085, 0.7969], ["H", "4c", 0.2527, 0.0645, 0.8412], ["O", "4c", 0.2137, 0.2768, 0.7243], ["Cl", "4c", 0.0715, 0.3905, 0.6096], ["Cl", "4c", 0.1876, 0.3294, 0.9643]], "relaxed_in": "r²SCAN+rVV10", "starting_structure": "a measured one from the Crystallography Open Database"}, "values": {"filled_shells": {"C 2p": {"electrons_per_atom": 2.9, "centre_eV": -4.57, "lower_mark_eV": -8.8, "upper_mark_eV": -1.2}, "H 1s": {"electrons_per_atom": 0.7, "centre_eV": -4.98, "lower_mark_eV": -9.4, "upper_mark_eV": -2.2}, "O 2p": {"electrons_per_atom": 4.2, "centre_eV": -4.74, "lower_mark_eV": -9.2, "upper_mark_eV": -1.3}, "Cl 3p": {"electrons_per_atom": 5.1, "centre_eV": -3.34, "lower_mark_eV": -7.0, "upper_mark_eV": -1.6}}, "shares_within_0.3_eV_of_the_valence_band_top_percent": {"C 2p": 56, "Cl 3p": 25, "O 2p": 12, "H 1s": 5, "the rest": 2}, "shares_within_0.3_eV_of_the_conduction_band_bottom_percent": {"C 2p": 77, "Cl 3p": 6, "H 1s": 3, "O 2p": 1, "the rest": 13}, "shares_of_the_highest_filled_state_percent": {"C 2p": 57, "Cl 3p": 25, "O 2p": 11, "H 1s": 5, "the rest": 2}, "shares_of_the_lowest_empty_state_percent": {"C 2p": 81, "Cl 3p": 4, "H 1s": 2, "O 2p": 1, "the rest": 12}}, "ground_state": {"method": "r²SCAN+rVV10", "program": "our DFT code", "energy_above_hull_meV_per_atom": 156, "magnetic_order": "none"}, "notes_on_the_results": {"notes": ["The remaining notes are on the crystal's structure and ground state.", "Its volume ends 8% smaller than in the measured structure from which it began. The calculation leaves out thermal and zero-point expansion."]}, "run_times": {"this_property": ["Our DFT code, r²SCAN+rVV10 single point with density of states (72 atoms, 48 k-points, 486-point k-mesh for the density of states): 5.4 min on 16 vCPUs (AMD EPYC)."]}}